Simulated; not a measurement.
{"formula": "Sc2TiNi4Si4", "space_group": "Immm", "property": "orbital make-up of the electronic states", "method": {"name": "r²SCAN, with Löwdin's projections of the states", "program": "our DFT code", "known_error": "In our tests on 61 crystals, our DFT code and VASP agreed within 0.05 eV on a centre and 1 point on a share nine times in ten, but another choice of orbitals often changes a share by 10 to 60% of itself, and typically moves a centre by 0.1 eV, or by 0.3 for an early metal's d and 0.7 for a metal's p."}, "notes": ["Our DFT code projects the states on free atoms' orbitals, made orthogonal by Löwdin's method, and our own script averages over energy, so counts and shares are approximate.", "A shell's centre is the mean energy of the middle 80% of its filled states, over all its element's atoms, and its marks are the means around their 10% and 90% points. Its count includes its share of the bonds, so a formally empty shell has one too.", "Energies are from the Fermi level, and states are counted down to −12 eV, or −17 for Sc 3d, Ti 3d and Si 3p. A shell may have gaps between its marks, so its centre is a mean and needn't be a level. Weight in a distant band can pull a mark far out, and the centre too.", "Densities of states are of both spins, and are converged to about 5%, except beside narrow peaks and in dips. Those at the Fermi level are averaged over about 0.1 eV, so beside a steep edge they take in its tail.", "The rest of the states lies in shells that aren't named, such as most elements' outer s, or in no orbital, as between the atoms. Most metals' empty p shells aren't projected on, so their neighbours' counts and shares take in part of that weight.", "The d shell of Sc is wide enough to take in part of the neighbours' states, so its weight in the filled states and at the Fermi level can be too high."], "caution": "The crystal's structure or ground state is in some doubt; see the notes after the results.", "structure": {"cell": {"a": 3.8, "b": 6.323, "c": 12.496}, "sites": [["Sc", "4i", 0, 0, 0.374], ["Ti", "2b", 0, 0.5, 0.5], ["Ni", "8l", 0, 0.1972, 0.1773], ["Si", "4g", 0, 0.2975, 0], ["Si", "4j", 0.5, 0, 0.2141]], "relaxed_in": "r²SCAN", "starting_structure": "a calculated one from the Open Quantum Materials Database"}, "values": {"filled_shells": {"Sc 3d": {"electrons_per_atom": 2.0, "centre_eV": -2.4, "lower_mark_eV": -6.9, "upper_mark_eV": -0.3}, "Ti 3d": {"electrons_per_atom": 3.0, "centre_eV": -1.79, "lower_mark_eV": -5.0, "upper_mark_eV": -0.3}, "Ni 3d": {"electrons_per_atom": 8.9, "centre_eV": -2.38, "lower_mark_eV": -4.0, "upper_mark_eV": -1.0}, "Si 3p": {"electrons_per_atom": 3.2, "centre_eV": -3.47, "lower_mark_eV": -6.1, "upper_mark_eV": -0.8}}, "states_at_the_fermi_level_per_eV_per_atom": 0.57, "mean_states_per_eV_per_atom_in_ranges_from_the_fermi_level": {"−1.5 to 0 eV": 0.77, "−0.3 to 0 eV": 0.58, "0 to 0.3 eV": 0.47, "0 to 1.5 eV": 0.47}, "shares_at_the_fermi_level_percent": {"Ni 3d": 38, "Si 3p": 19, "Ti 3d": 19, "Sc 3d": 17, "the rest": 7}, "states_at_the_fermi_level_per_eV_per_atom_of_its_element": {"Sc 3d": 0.52, "Ti 3d": 1.2, "Ni 3d": 0.59, "Si 3p": 0.3}}, "ground_state": {"method": "r²SCAN", "program": "our DFT code", "energy_above_hull_meV_per_atom": 45, "magnetic_order": "antiferromagnetic", "kind_of_order_is_decided_in_this_method": false}, "notes_on_the_results": {"notes": ["Within 1.5 eV of the Fermi level the density of states, per eV and atom and averaged over about 0.1 eV, is highest (1.05) at −1.40 eV. Within 1.5 eV of the Fermi level it is lowest (0.24) at +0.35 eV.", "The remaining notes are on the crystal's structure and ground state.", "The magnetic order is undecided, since the lowest states are too close to rank with confidence. Only some starts reach its moments, and DFT often gives such a metal moments that the real one lacks, so this one's may not be real."]}, "run_times": {"this_property": ["Our DFT code, r²SCAN single point with density of states (22 atoms, 6×6×6 k-mesh, 1,440-point k-mesh for the density of states, spin-polarised): 16 min on 16 vCPUs (AMD EPYC)."]}}